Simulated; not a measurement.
{"formula": "CaBi2O4", "space_group": "C2/c", "property": "dielectric response", "method": {"name": "r²SCAN perturbation theory, at 0 K", "program": "dft", "known_error": "In our tests of r²SCAN on salts of Pb or Bi, without spin–orbit coupling, the static permittivity was typically 17% from the measured one and up to 68% (12 crystals), and no electronic permittivity under 10 was compared with a measurement."}, "notes": ["The indices and the reflectance, at normal incidence, hold well below the gap and above the vibrations, and the polarisability is by Clausius and Mossotti's relation. A single permittivity is a mean over directions, and the single index and the reflectance follow from the mean electronic permittivity. The principal indices are listed lowest first, and the birefringence is their spread.", "Tensors have x along a and y in the plane of a and b, and a Born tensor is that of the atom at its site's listed position, with a row for each direction of the field. An element's sites are numbered in the structure's order.", "The listed frequencies are harmonic, at Γ and transverse, with each degenerate set given once. Stability away from Γ wasn't calculated.", "The remaining notes are on the crystal's structure and ground state.", "With spin–orbit coupling a gap in r²SCAN is usually too narrow, so it needn't be nearer the real one than the gap without."], "caution": "Some of these results are doubtful; see the notes after them.", "values": {"static_permittivity": 15.9, "electronic_permittivity": 4.51, "ionic_permittivity": 11.4, "refractive_index": 2.12, "principal_refractive_indices": [2.048, 2.105, 2.215], "birefringence": 0.166, "reflectance_below_the_gap": 0.129, "electronic_polarisability_Å3_per_formula_unit": 15.9, "static_permittivity_tensor": [[16.1, 0, 7.4], [0, 17.2, 0], [7.4, 0, 14.3]], "electronic_permittivity_tensor": [[4.69, 0, 0.33], [0, 4.43, 0], [0.33, 0, 4.42]], "born_charges_e": [{"site": "Ca1", "mean": 2.47, "tensor": [[2.24, 0.07, -0.04], [0, 2.53, 0.41], [-0.09, 0.32, 2.65]]}, {"site": "Ca2", "mean": 2.5, "tensor": [[2.48, -0.05, 0.09], [-0.06, 2.43, 0.13], [0.02, -0.03, 2.6]]}, {"site": "Bi1", "mean": 3.29, "tensor": [[3.62, 0.19, 0.51], [0.24, 3.2, 0.62], [0.17, 0.51, 3.06]]}, {"site": "Bi2", "mean": 3.6, "tensor": [[3.92, -0.66, 1.11], [-1.2, 3.63, -0.09], [1.29, 0.13, 3.25]]}, {"site": "Bi3", "mean": 3.34, "tensor": [[4.02, 0.32, 0.65], [-0.43, 3.01, -0.86], [1.0, -0.56, 2.97]]}, {"site": "Bi4", "mean": 3.36, "tensor": [[3.08, 0.36, 1.01], [0.43, 3.64, 0.29], [0.81, -0.21, 3.38]]}, {"site": "O1", "mean": -2.23, "tensor": [[-1.97, -0.34, -0.84], [-0.96, -2.37, -0.99], [-0.96, -0.78, -2.34]]}, {"site": "O2", "mean": -2.56, "tensor": [[-2.73, -0.95, -0.51], [-0.94, -2.18, -0.67], [-0.56, -0.51, -2.77]]}, {"site": "O3", "mean": -2.29, "tensor": [[-2.62, 0.81, -0.1], [1.05, -2.12, -0.15], [-0.08, 0.31, -2.12]]}, {"site": "O4", "mean": -2.15, "tensor": [[-2.14, 0.78, -0.02], [0.28, -2.62, -0.27], [0.02, -0.2, -1.68]]}, {"site": "O5", "mean": -2.18, "tensor": [[-2.45, 0.87, -0.09], [0.68, -2.43, -0.04], [0.27, -0.23, -1.66]]}, {"site": "O6", "mean": -2.22, "tensor": [[-2.84, 0.83, 0.17], [0.95, -1.82, 0.33], [-0.22, 0.32, -2.0]]}, {"site": "O7", "mean": -2.45, "tensor": [[-2.34, -0.64, -0.82], [-0.93, -2.04, -0.42], [-0.5, -0.49, -2.98]]}, {"site": "O8", "mean": -2.49, "tensor": [[-2.27, 1.06, -1.12], [1.04, -2.84, 0.95], [-1.17, 1.36, -2.37]]}], "infrared_active_frequencies_cm-1": [43, 44, 50, 54, 57, 65, 69, 71, 79, 80, 81, 87, 88, 95, 98, 108, 116, 120, 122, 130, 133, 134, 143, 148, 148, 154, 157, 165, 172, 175, 179, 183, 189, 205, 208, 217, 224, 229, 238, 240, 253, 254, 267, 277, 278, 285, 287, 291, 295, 317, 319, 327, 337, 343, 348, 359, 374, 375, 408, 414, 420, 432, 439, 469, 470, 478, 488, 503, 506, 510, 513, 525, 551, 561, 563, 592, 596, 612, 616, 624, 635], "permittivity_that_each_adds": [0.09, 0.0, 0.79, 0.01, 0.82, 0.1, 0.01, 0.0, 0.0, 0.07, 0.02, 0.06, 0.16, 0.02, 0.0, 0.14, 0.04, 0.1, 0.4, 0.17, 0.5, 0.12, 0.17, 0.01, 0.26, 0.17, 0.05, 0.16, 0.17, 0.16, 0.03, 0.01, 0.08, 0.26, 0.05, 0.16, 0.03, 0.92, 0.15, 0.33, 0.07, 0.08, 0.01, 0.63, 0.29, 0.37, 0.9, 0.12, 0.08, 0.03, 0.4, 0.06, 0.04, 0.05, 0.12, 0.1, 0.18, 0.04, 0.0, 0.05, 0.01, 0.09, 0.0, 0.03, 0.01, 0.01, 0.0, 0.02, 0.15, 0.11, 0.0, 0.01, 0.18, 0.05, 0.0, 0.03, 0.19, 0.0, 0.0, 0.03, 0.0], "other_optical_frequencies_cm-1": [32, 35, 50, 52, 55, 61, 63, 66, 68, 69, 73, 78, 81, 83, 86, 93, 96, 98, 108, 114, 116, 123, 125, 132, 141, 143, 148, 153, 157, 157, 161, 174, 176, 182, 194, 196, 206, 211, 224, 229, 233, 242, 243, 268, 269, 275, 278, 278, 290, 296, 298, 299, 305, 312, 330, 335, 338, 358, 366, 372, 388, 397, 411, 415, 431, 435, 455, 473, 477, 491, 498, 500, 508, 523, 525, 527, 569, 571, 599, 605, 619, 622, 649, 653], "highest_polar_longitudinal_frequency_cm-1": 661}, "structure": {"cell": {"a": 16.814, "b": 11.64, "c": 12.342, "beta": 125.02}, "sites": [["Ca", "8f", 0.0469, 0.1007, 0.4188], ["Ca", "8f", 0.2066, 0.2129, 0.3365], ["Bi", "8f", 0.0624, 0.4065, 0.4395], ["Bi", "8f", 0.0844, 0.26, 0.9888], ["Bi", "8f", 0.1472, 0.0976, 0.7683], ["Bi", "8f", 0.1911, 0.4618, 0.7844], ["O", "8f", 0.004, 0.1069, 0.9242], ["O", "8f", 0.0597, 0.3657, 0.6054], ["O", "8f", 0.0644, 0.2834, 0.1392], ["O", "8f", 0.1019, 0.062, 0.2844], ["O", "8f", 0.1452, 0.2722, 0.4532], ["O", "8f", 0.1873, 0.0826, 0.6356], ["O", "8f", 0.2002, 0.4899, 0.6216], ["O", "8f", 0.2239, 0.1844, 0.1595]], "relaxed_in": "r²SCAN", "starting_structure": "a calculated one from the Materials Project"}, "ground_state": {"method": "r²SCAN", "program": "dft", "energy_above_hull_meV_per_atom": 0, "magnetic_order": "none"}, "notes_on_the_results": {"notes": ["The k-mesh may be coarse for the vibrations. It wasn't refined further, since a small error in their forces would change the static permittivity by under 4%.", "Of the 11.4 that the ions add to the mean permittivity, 0.92 comes from the vibration at 229 cm⁻¹ (kinetic energy 76% O and 20% Ca). The lowest vibration that adds 0.1 or more is at 50 cm⁻¹ (89% Bi), and adds 0.79. The polar vibrations' mean frequency, weighted by what each adds and taken over inverse squares, is 114 cm⁻¹. That leaves out those under 50 cm⁻¹, which together add only 0.09.", "The lowest optical vibration's kinetic energy is 88% Bi and 11% O, and the highest one's 95% O.", "The structure's symmetry forbids piezoelectricity.", "The remaining notes are on the crystal's structure and ground state.", "Learned potentials relaxed some other structures of this formula and put them higher, and DFT didn't calculate them, so one may still be lower.", "The ground state's band edges weren't searched for again with spin–orbit coupling, so its gap with that may be too wide.", "Without spin–orbit coupling, a wide gap in r²SCAN of an oxide of Bi is typically within about 10% of the measured edge of absorption."]}, "run_times": {"this_property": ["r²SCAN DFPT Γ-point phonons, permittivity and Born charges with their ground state (56 atoms, 12 k-points, further k-points of its own for the field's response): 6.2 min on 16 vCPUs (AMD EPYC)."]}}